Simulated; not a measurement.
{"material": "amorphous SiO₂/largely crystalline HfO₂ with an oxide layer of 75% V and 25% Zr", "family": "dipole layers between amorphous silica and largely crystalline hafnia", "design": {"dopant": "Zr", "codopant": "V", "share": 75}, "added_cations_1e14_per_cm2": {"V": 5.44, "Zr": 1.81}, "method": "Learned potentials made this structure. NEP89 quenched the two films, and PET-MAD relaxed them, and then, with every mass set to 25 u, melted the middle of the stack at 5000 K, held it at 3200 K for 4.5 ps, cooled it to 1400 K in 9 ps and then to 100 K, and relaxed it. r²SCAN at 500 eV (PAW, Γ point, dipole correction) then relaxed it for up to 12 steps, towards 0.12 eV/Å. Atoms tagged 0 stayed where the potentials put them, and those tagged 2 moved as one body. The undoped stacks' and crystalline oxides' values were calculated beforehand in the DFT code, with the same PAW files. A threshold shift is the vacuum step of a blank, which is the same stack with a layer of HfO₂, less this stack's.", "check_against_measurements": "This method missed its check: for six elements, differences between mean shifts were 0.32 V off, where 0.25 was allowed and predicting no change gives 0.44. That supports a large change's direction, and not its size. The other quantities are unchecked. No measured shift was compared for V. No measured shift was compared for Zr.", "limits": "There is no silicon channel, gate metal or fixed charge, and the layer was put at the interface by hand. The potentials have no explicit long-range electrostatics. PET-MAD's energies favour large dipoles more than r²SCAN's do, so it probably exaggerates differences between layers. The slab's free faces can set its gap. The melt's height is fixed by an assumed volume for each oxide, which the added thickness mostly repeats.", "note": "This is one small glass. Its step scatters from glass to glass by 0.6 to 1.2 V, depending on the layer, so only the mean of many is a prediction. A state's shares are as the DFT code divides it among the atoms, and another division would give other shares.", "zero_of_the_shifts": "The blank only adds HfO₂ to HfO₂, which should shift nothing, yet its vacuum step lies 0.26 ± 0.05 V from that of the stack with no layer, for an unknown cause. So the zero of these shifts is unsure by about that much, and those from the blank were mostly more negative than the measured ones. This layer's mean shift is negative from the blank and positive from the stack with no layer, so the calculation doesn't show which way it moves a threshold.", "threshold_shift_of_all_cells_V": {"mean": -0.141, "standard_error": 0.065, "cells": 125, "mean_from_the_stack_with_no_layer": 0.126}, "r2SCAN": {"vacuum_step_hafnia_less_silica_eV": -1.903, "slab_gap_eV": 2.466, "highest_filled_state_shares": {"O": 0.94, "Si": 0.0, "Hf": 0.05, "V": 0.0, "Zr": 0.0}, "lowest_empty_state_shares": {"O": 0.22, "Si": 0.0, "Hf": 0.01, "V": 0.77, "Zr": 0.01}, "threshold_shift_V": 0.52, "largest_force_left_eV_per_angstrom": 0.24, "dopants": {"V": {"effective_coordination_number": 3.87, "oxygen_bond_angstrom": 1.721, "share_of_its_oxygens_on_Si": 0.0, "share_of_its_oxygens_on_Hf": 0.4}, "Zr": {"effective_coordination_number": 4.55, "oxygen_bond_angstrom": 2.027, "share_of_its_oxygens_on_Si": 0.2, "share_of_its_oxygens_on_Hf": 0.4}}, "Si_O_Si_bridges": 47, "oxygens_on_one_Si": 2, "O_O_bonds": 0}, "structure_from_the_learned_potentials": {"cell_angstrom": [10.5, 10.5, 30.0], "elements": "O O O O O O O O Si O Si O O O Si O Si O O Si O Si O O Si Si Si O O O Si O O O Si O Si O O O Si O O O O O O O O Si Si Si Si O Si O O O O Si O O Si O Si O Si O O O Si Si Hf O O Hf Hf O O O O Hf O O O O O Hf O Hf O O O O Hf O O Hf O Hf O Hf O O O O O O Hf O O O O Hf Hf Hf O Hf O O Hf O O O Hf O Hf O O O Hf Hf O O Hf O Hf O O O Hf O Hf O O O O O V O O O O Zr O V Zr V V O O O V O O O V O O O O", "tags": "001010101101101100101000000111100101010101101000101000101111001110101011212122221212212111121121211212122211222212112122112122122122112111121211111111111111111111111111111", "positions_angstrom": [[5.346, 7.885, 5.607], [6.791, 5.822, 6.008], [6.504, 10.187, 10.403], [0.037, 2.566, 6.823], [6.238, 5.701, 12.516], [3.437, 4.273, 8.242], [8.742, 5.448, 12.224], [1.665, 0.792, 5.855], [3.763, 9.008, 11.357], [7.37, 1.979, 10.457], [1.586, 2.216, 6.617], [7.269, 4.841, 10.063], [0.62, 9.171, 10.676], [2.336, 8.826, 7.353], [7.64, 0.585, 9.658], [1.728, 3.442, 10.021], [7.77, 0.373, 6.456], [4.191, 5.452, 5.983], [7.273, 3.436, 12.503], [1.474, 7.513, 7.83], [5.263, 1.799, 12.225], [8.383, 5.905, 6.277], [7.542, 0.557, 8.051], [5.347, 9.317, 7.803], [9.937, 8.491, 6.067], [5.214, 8.133, 8.918], [2.143, 9.734, 5.992], [0.39, 3.907, 12.148], [5.154, 8.746, 12.139], [3.96, 8.576, 9.803], [10.29, 10.455, 11.164], [5.153, 6.782, 8.003], [8.458, 3.424, 8.142], [2.68, 2.444, 12.227], [2.932, 2.97, 9.057], [3.388, 0.072, 11.435], [5.375, 6.476, 6.406], [7.741, 8.726, 12.302], [8.534, 5.994, 7.902], [2.586, 8.036, 11.853], [9.028, 3.075, 6.644], [7.528, 0.812, 12.935], [9.851, 4.92, 9.92], [8.937, 9.77, 6.156], [0.499, 6.572, 11.634], [9.098, 7.178, 5.53], [3.725, 9.862, 5.551], [1.899, 6.135, 7.05], [9.093, 0.036, 10.077], [8.52, 4.809, 9.012], [6.52, 8.794, 11.262], [2.922, 4.879, 6.811], [5.168, 9.394, 6.175], [10.449, 7.977, 7.521], [8.34, 9.934, 13.27], [0.84, 8.941, 5.288], [6.424, 7.772, 9.989], [0.55, 1.377, 11.142], [9.835, 10.195, 12.694], [1.298, 2.775, 11.437], [6.382, 10.398, 5.742], [2.355, 1.893, 8.003], [1.316, 7.732, 10.887], [4.045, 2.233, 9.969], [6.855, 1.946, 12.019], [8.192, 1.866, 5.948], [3.866, 1.617, 11.479], [2.261, 3.598, 6.019], [1.654, 7.193, 9.396], [8.988, 4.465, 5.792], [10.173, 5.213, 11.492], [7.3, 4.872, 11.676], [3.855, 2.432, 24.287], [1.279, 0.726, 20.996], [2.566, 4.186, 24.657], [5.777, 7.671, 18.988], [1.189, 4.184, 23.187], [0.067, 9.435, 22.89], [7.847, 5.928, 22.696], [7.842, 9.43, 22.696], [1.644, 1.776, 15.525], [3.852, 9.432, 24.288], [1.87, 7.362, 17.069], [5.32, 5.934, 22.889], [5.006, 7.683, 24.708], [9.134, 4.019, 20.729], [2.593, 9.433, 22.704], [5.394, 4.39, 19.246], [1.334, 4.22, 21.081], [10.497, 4.252, 19.255], [1.633, 5.749, 18.944], [7.811, 7.681, 24.648], [6.669, 0.744, 21.073], [6.616, 4.183, 21.062], [1.189, 7.686, 23.189], [7.024, 7.672, 20.937], [2.561, 0.683, 24.659], [2.917, 9.635, 20.56], [1.729, 7.59, 20.915], [3.857, 5.932, 24.285], [1.169, 1.018, 17.636], [6.44, 4.184, 23.182], [3.712, 2.281, 17.312], [10.252, 7.685, 24.712], [5.008, 4.183, 24.71], [2.563, 7.686, 24.66], [9.769, 6.258, 19.796], [3.896, 3.902, 20.497], [9.1, 9.432, 24.28], [2.597, 5.936, 22.704], [0.07, 2.435, 22.891], [5.316, 9.435, 22.892], [5.714, 6.823, 14.964], [9.102, 2.434, 24.28], [8.048, 2.794, 17.05], [10.496, 0.329, 19.247], [5.003, 0.684, 24.712], [2.614, 2.366, 20.604], [7.81, 0.686, 24.645], [10.25, 0.684, 24.709], [0.624, 7.633, 18.996], [9.597, 10.32, 17.42], [7.813, 4.186, 24.658], [4.525, 7.623, 17.351], [6.433, 0.685, 23.18], [7.844, 2.442, 22.697], [7.838, 9.621, 20.573], [0.072, 5.936, 22.896], [10.254, 4.182, 24.711], [3.788, 0.887, 20.265], [1.187, 0.684, 23.187], [9.102, 5.932, 24.283], [4.554, 6.231, 19.936], [7.353, 7.437, 17.184], [6.436, 7.684, 23.179], [6.974, 9.382, 18.779], [2.762, 5.753, 20.628], [3.271, 5.879, 15.424], [3.27, 8.604, 14.97], [2.595, 2.431, 22.705], [8.023, 5.79, 20.645], [5.317, 2.435, 22.891], [7.877, 2.399, 20.46], [9.55, 1.914, 15.825], [6.853, 5.814, 19.02], [4.193, 4.921, 17.687], [9.417, 2.415, 18.758], [0.685, 9.723, 15.354], [0.291, 0.776, 16.098], [1.601, 2.92, 18.932], [9.941, 7.463, 17.252], [1.745, 4.244, 16.727], [7.162, 1.08, 16.814], [7.71, 9.743, 16.742], [9.678, 8.978, 19.78], [2.169, 2.541, 17.101], [6.952, 5.424, 14.433], [2.821, 5.657, 16.928], [8.705, 6.405, 16.893], [8.653, 6.211, 15.201], [9.153, 4.788, 17.612], [0.943, 7.224, 14.451], [1.608, 8.207, 15.475], [6.81, 2.97, 18.763], [5.75, 9.389, 15.824], [8.328, 9.563, 14.813], [4.787, 8.074, 15.719], [1.608, 9.43, 19.032], [7.05, 3.973, 15.755], [4.518, 8.755, 20.035], [9.089, 0.76, 20.629]]}, "structure_after_r2SCAN": {"cell_angstrom": [10.5, 10.5, 30.0], "elements": "O O O O O O O O Si O Si O O O Si O Si O O Si O Si O O Si Si Si O O O Si O O O Si O Si O O O Si O O O O O O O O Si Si Si Si O Si O O O O Si O O Si O Si O Si O O O Si Si Hf O O Hf Hf O O O O Hf O O O O O Hf O Hf O O O O Hf O O Hf O Hf O Hf O O O O O O Hf O O O O Hf Hf Hf O Hf O O Hf O O O Hf O Hf O O O Hf Hf O O Hf O Hf O O O Hf O Hf O O O O O V O O O O Zr O V Zr V V O O O V O O O V O O O O", "tags": "001010101101101100101000000111100101010101101000101000101111001110101011212122221212212111121121211212122211222212112122112122122122112111121211111111111111111111111111111", "positions_angstrom": [[5.346, 7.885, 5.607], [6.791, 5.822, 6.008], [6.548, 10.27, 10.434], [0.037, 2.566, 6.823], [6.327, 6.158, 12.391], [3.437, 4.273, 8.242], [8.711, 5.39, 12.273], [1.665, 0.792, 5.855], [3.658, 9.041, 11.282], [7.229, 2.11, 10.317], [1.586, 2.216, 6.617], [7.272, 4.98, 10.054], [0.603, 9.27, 10.589], [2.336, 8.826, 7.353], [7.625, 0.689, 9.64], [1.73, 3.453, 10.017], [7.77, 0.373, 6.456], [4.191, 5.452, 5.983], [6.808, 3.62, 12.333], [1.474, 7.513, 7.83], [5.216, 1.607, 12.192], [8.383, 5.905, 6.277], [7.542, 0.557, 8.051], [5.347, 9.317, 7.803], [9.937, 8.491, 6.067], [5.214, 8.133, 8.918], [2.143, 9.734, 5.992], [0.466, 4.032, 12.176], [5.042, 8.876, 12.089], [3.922, 8.558, 9.758], [10.286, 10.546, 11.136], [5.153, 6.782, 8.003], [8.458, 3.424, 8.142], [2.692, 2.481, 12.238], [2.932, 2.97, 9.057], [3.224, 0.091, 11.326], [5.375, 6.476, 6.406], [7.562, 8.894, 12.495], [8.534, 5.994, 7.902], [2.508, 8.055, 11.808], [9.028, 3.075, 6.644], [7.66, 1.11, 12.731], [9.841, 4.89, 9.944], [8.937, 9.77, 6.156], [0.321, 6.704, 11.615], [9.098, 7.178, 5.53], [3.725, 9.862, 5.551], [1.899, 6.135, 7.05], [9.099, 0.225, 10.063], [8.52, 4.809, 9.012], [6.45, 8.904, 11.295], [2.922, 4.879, 6.811], [5.168, 9.394, 6.175], [10.449, 7.977, 7.521], [8.312, 10.216, 13.237], [0.84, 8.941, 5.288], [6.409, 7.865, 10.027], [0.52, 1.474, 11.233], [9.798, 10.168, 12.623], [1.313, 2.856, 11.462], [6.382, 10.398, 5.742], [2.355, 1.893, 8.003], [1.22, 7.799, 10.858], [4.043, 2.244, 9.973], [6.72, 2.088, 11.877], [8.192, 1.866, 5.948], [3.808, 1.592, 11.455], [2.261, 3.598, 6.019], [1.596, 7.197, 9.402], [8.988, 4.465, 5.792], [10.134, 5.257, 11.503], [7.22, 5.032, 11.676], [3.594, 3.695, 24.098], [1.019, 1.992, 20.8], [2.306, 5.448, 24.468], [5.486, 8.916, 18.864], [0.929, 5.446, 22.998], [-0.193, 10.697, 22.702], [7.587, 7.19, 22.508], [7.581, 10.692, 22.507], [1.574, 2.987, 15.377], [3.591, 10.695, 24.099], [2.023, 8.513, 16.771], [5.06, 7.196, 22.701], [4.745, 8.945, 24.52], [8.87, 5.288, 20.521], [2.333, 10.695, 22.516], [5.169, 5.632, 19.032], [1.078, 5.467, 20.904], [10.272, 5.523, 19.076], [1.349, 7.021, 18.791], [7.551, 8.944, 24.46], [6.418, 1.999, 20.862], [6.357, 5.428, 20.864], [0.928, 8.948, 23.0], [6.745, 8.938, 20.772], [2.3, 1.945, 24.47], [2.636, 10.907, 20.382], [1.47, 8.855, 20.761], [3.597, 7.195, 24.096], [1.006, 2.283, 17.496], [6.18, 5.446, 22.993], [3.566, 3.554, 17.248], [9.992, 8.948, 24.524], [4.747, 5.445, 24.521], [2.303, 8.948, 24.472], [9.468, 7.536, 19.589], [3.638, 5.157, 20.261], [8.84, 10.695, 24.091], [2.337, 7.199, 22.515], [-0.191, 3.697, 22.702], [5.056, 10.697, 22.703], [5.711, 8.118, 14.7], [8.842, 3.696, 24.092], [7.908, 4.019, 16.837], [10.249, 1.594, 19.046], [4.743, 1.946, 24.523], [2.363, 3.632, 20.411], [7.55, 1.948, 24.456], [9.99, 1.946, 24.52], [0.353, 8.892, 18.884], [9.444, 11.524, 17.226], [7.553, 5.448, 24.469], [4.591, 8.957, 17.051], [6.173, 1.947, 22.991], [7.583, 3.704, 22.508], [7.583, 10.876, 20.386], [-0.188, 7.198, 22.707], [9.994, 5.444, 24.522], [3.529, 2.141, 20.114], [0.926, 1.946, 22.998], [8.841, 7.194, 24.094], [4.279, 7.474, 19.744], [7.49, 8.51, 16.9], [6.176, 8.947, 22.99], [6.791, 10.531, 18.543], [2.496, 7.002, 20.435], [3.334, 6.95, 15.03], [3.195, 9.817, 14.703], [2.335, 3.693, 22.516], [7.747, 7.046, 20.453], [5.057, 3.697, 22.703], [7.637, 3.659, 20.255], [9.448, 3.109, 15.625], [6.587, 7.092, 18.841], [4.128, 6.224, 17.425], [9.214, 3.644, 18.573], [0.605, 10.955, 15.185], [0.201, 2.006, 15.926], [1.377, 4.221, 18.731], [10.101, 8.69, 16.957], [1.665, 5.476, 16.469], [7.082, 2.29, 16.558], [7.574, 10.911, 16.579], [9.423, 10.235, 19.619], [2.028, 3.795, 16.947], [6.979, 6.7, 14.205], [2.799, 6.853, 16.513], [8.849, 7.614, 16.543], [8.8, 7.329, 14.861], [9.096, 6.007, 17.363], [0.92, 8.426, 14.248], [1.545, 9.424, 15.28], [6.624, 4.242, 18.529], [5.711, 10.71, 15.441], [8.293, 10.197, 14.816], [4.766, 9.374, 15.404], [1.363, 10.668, 18.838], [7.018, 5.266, 15.523], [4.235, 10.008, 19.867], [8.832, 2.013, 20.43]]}, "run_times": ["melt and quench of 2 cells with the learned potential PET-MAD, 64 runs (171 atoms): 2,370 to 6,006 s each on 4 vCPUs (AMD EPYC, Intel Xeon).", "r²SCAN relaxation, 128 runs (171 atoms): 114 to 1,258 s each on 16 vCPUs (AMD EPYC, Intel Xeon).", "HSE06 single point, 3 runs (171 atoms): 1,173 to 1,382 s each on 16 vCPUs (Intel Xeon)."]}